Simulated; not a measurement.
{"formula": "Cr4WF12", "space_group": "I4/mmm", "property": "lattice thermal conductivity", "of": {"temperature_K": 300}, "method": {"name": "harmonic phonons by finite displacements in r²SCAN+U", "program": "Our DFT code for the forces and phonopy 4.13 for the interpolation, with our own scripts for the force constants and sums", "known_error": "In our tests of r²SCAN, 11 of 136 crystals with a measured structure had an imaginary mode, and in 7 crystals whose lowest mode was at 20i to 73i cm⁻¹, VASP's lay within 9 cm⁻¹ of it."}, "notes": ["The values leave out spin–orbit coupling.", "The remaining notes are on the crystal's structure and ground state.", "The gap in r²SCAN+U may be too narrow, but a U on Mo or W can also open a gap in a crystal that is really a metal.", "The magnetic orders were compared without spin–orbit coupling, which is strong on W, and can change which is lowest.", "r²SCAN+U can choose the wrong magnetic order, or give one to a crystal that really has none."], "caution": "Some of these results are doubtful; see the notes after them.", "values": {"conductivity_W_per_m_K": null}, "structure": {"cell": {"a": 8.301, "c": 7.392}, "sites": [["Cr", "8f", 0.25, 0.25, 0.25], ["W", "2a", 0, 0, 0], ["F", "8h", 0.3009, 0.3009, 0], ["F", "16n", 0, 0.2048, 0.165]], "relaxed_in": "r²SCAN+U (U = 1 eV on Cr and 3 eV on W)", "starting_structure": "a calculated one from the Alexandria database"}, "ground_state": {"method": "r²SCAN+U", "program": "our DFT code", "energy_above_hull_meV_per_atom": 239, "magnetic_order": "ferromagnetic"}, "notes_on_the_results": {"notes": ["No conductivity was calculated, since the Boltzmann equation needs every phonon to be real.", "There are imaginary modes at 4 of the 4 wavevectors that were calculated. The lowest calculated mode is 218i cm⁻¹ at Γ. It has 100% of its kinetic energy on F, and moves the atoms mostly perpendicular to c. F moves furthest. So the crystal would distort at 0 K, unless zero-point motion prevents it. Heat can make such a structure stable, which harmonic phonons can't show.", "The remaining notes are on the crystal's structure and ground state.", "The lowest calculated mixture of competing phases rests on the fitted energy of W, with which that metal's compounds are usually off by 0.1 eV for each of its atoms, and seldom by over 0.3. Alloys and other metal-rich compounds of W are left out in r²SCAN+U, and one of them might lower the mixture.", "The gap depends on the magnetic order: on the k-points of the final runs in r²SCAN+U, an order with opposed spins at +3.1 meV per Cr or W atom has a gap about 0.4 eV wider than the given order's."]}, "run_times": {"this_property": ["Our DFT code, r²SCAN+U single point (17 atoms, 128 k-points, spin-polarised): 29 s on 4 vCPUs (AMD EPYC).", "Our DFT code, r²SCAN+U single point, 40 runs (spin-polarised): from 26 s (17 atoms, 128 k-points) to 2.2 min (34 atoms, 64 k-points) on 16 vCPUs (AMD EPYC), summing to 44 min.", "Our DFT code, PBEsol+U single point, 5 runs (17 atoms, spin-polarised): from 7 s (32 k-points) to 21 s (192 k-points) on 4 vCPUs (AMD EPYC), summing to 53 s.", "Our DFT code, PBEsol+U search for the lowest filling of the orbitals, 2 runs (17 atoms, 16 k-points, spin-polarised, light settings): 7 to 24 s each on 4 vCPUs (AMD EPYC).", "Our DFT code, PBEsol+U relaxation (17 atoms, 32 k-points, spin-polarised, 6 steps): 16 s on 4 vCPUs (AMD EPYC).", "Our DFT code, PBEsol+U single point with band energies (17 atoms, 192 k-points, bands at 35 k-points, spin-polarised): 13 s on 16 vCPUs (AMD EPYC).", "Our DFT code, PBEsol+U single point with band energies (17 atoms, 192 k-points, bands at 17 k-points, spin-polarised): 25 s on 4 vCPUs (AMD EPYC).", "Our DFT code, PBEsol+U DFPT permittivity and Born charges with their ground state (17 atoms, 5×5×5 k-mesh, further k-points of its own for the field's response, spin-polarised): 62 s on 16 vCPUs (AMD EPYC).", "phonopy, phonon spectrum and thermal properties from given force constants (17 atoms): 5 s on 4 vCPUs (AMD EPYC).", "phonopy, phonon density of states from given force constants (17 atoms): 3 s on 4 vCPUs (AMD EPYC).", "Together these used 12 vCPU-hours."]}}